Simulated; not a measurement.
{"formula": "Ta6CoRu5", "space_group": "C2/m", "property": "orbital make-up of the electronic states", "method": {"name": "r²SCAN, with Löwdin's projections of the states", "program": "our DFT code", "known_error": "In our tests on 61 crystals, our DFT code and VASP agreed within 0.05 eV on a centre and 1 point on a share nine times in ten, but another choice of orbitals often changes a share by 10 to 60% of itself, and typically moves a centre by 0.1 eV, or by 0.3 for an early metal's d and 0.7 for a metal's p."}, "notes": ["Our DFT code projects the states on free atoms' orbitals, made orthogonal by Löwdin's method, and our own script averages over energy, so counts and shares are approximate.", "A shell's centre is the mean energy of the middle 80% of its filled states, over all its element's atoms, and its marks are the means around their 10% and 90% points. Its count includes its share of the bonds, so a formally empty shell has one too.", "Energies are from the Fermi level, and states are counted down to −12 eV, or −17 for Ta 5d. A shell may have gaps between its marks, so its centre is a mean and needn't be a level. Weight in a distant band can pull a mark far out, and the centre too.", "Densities of states are of both spins, and are converged to about 5%, except beside narrow peaks and in dips. Those at the Fermi level are averaged over about 0.1 eV, so beside a steep edge they take in its tail.", "The rest of the states lies in shells that aren't named, such as most elements' outer s, or in no orbital, as between the atoms. Most metals' empty p shells aren't projected on, so their neighbours' counts and shares take in part of that weight.", "These states are calculated without spin–orbit coupling, which would split Ta 5d.", "The remaining notes are on the crystal's structure and ground state.", "r²SCAN puts the magnetic metals Cr, Fe and Co too low in energy beside many of their compounds, so one that has been made can seem unstable, most of all where that element is among its competing phases.", "r²SCAN can give a metal moments that are too large, or that the real one lacks, and can choose the wrong order."], "values": {"filled_shells": {"Ta 5d": {"electrons_per_atom": 3.9, "centre_eV": -2.98, "lower_mark_eV": -5.2, "upper_mark_eV": -0.6}, "Co 3d": {"electrons_per_atom": 7.7, "centre_eV": -2.64, "lower_mark_eV": -4.4, "upper_mark_eV": -1.2}, "Ru 4d": {"electrons_per_atom": 7.3, "centre_eV": -3.11, "lower_mark_eV": -5.0, "upper_mark_eV": -1.2}}, "states_at_the_fermi_level_per_eV_per_atom": 0.54, "mean_states_per_eV_per_atom_in_ranges_from_the_fermi_level": {"−1.5 to 0 eV": 0.72, "−0.3 to 0 eV": 0.69, "0 to 0.3 eV": 0.47, "0 to 1.5 eV": 0.74}, "shares_at_the_fermi_level_percent": {"Ta 5d": 51, "Ru 4d": 29, "Co 3d": 5, "the rest": 15}, "states_at_the_fermi_level_per_eV_per_atom_of_its_element": {"Ta 5d": 0.55, "Co 3d": 0.3, "Ru 4d": 0.37}}, "structure": {"cell": {"a": 14.318, "b": 4.313, "c": 6.858, "beta": 118.16}, "sites": [["Ta", "4i", 0.159, 0, 0.4091], ["Ta", "4i", 0.1779, 0, 0.9296], ["Ta", "4i", 0.4801, 0, 0.2285], ["Co", "2a", 0, 0, 0], ["Ru", "2c", 0, 0, 0.5], ["Ru", "4i", 0.3336, 0, 0.3627], ["Ru", "4i", 0.3362, 0, 0.8056]], "relaxed_in": "r²SCAN", "starting_structure": "a calculated one from the Alexandria database"}, "ground_state": {"method": "r²SCAN", "program": "our DFT code", "energy_above_hull_meV_per_atom": 34, "magnetic_order": "antiferromagnetic"}, "notes_on_the_results": {"notes": ["Within 1.5 eV of the Fermi level the density of states, per eV and atom and averaged over about 0.1 eV, is highest (1.41) at the upper end of that range. Within 1.5 eV of the Fermi level it is lowest (0.45) at +0.15 eV."]}, "run_times": {"this_property": ["Our DFT code, r²SCAN single point with density of states (24 atoms, 9×9×9 k-mesh, 16×16×16 k-mesh for the density of states, spin-polarised): 15 min on 16 vCPUs (AMD EPYC)."]}}